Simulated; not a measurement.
{"formula": "BaMg3(CO3)4", "space_group": "R32", "property": "Pockels effect", "method": {"name": "r²SCAN perturbation theory for χ⁽²⁾, the Raman tensors, the Born charges and the vibrations at Γ, in a clamped cell at 0 K and at low optical frequency", "program": "The DFT code, with our own scripts for combining those by Veithen, Gonze and Ghosez's formula", "known_error": "The error of these figures isn't known, since our tests against measurement counted no such run."}, "notes": ["A direction in square brackets is a lattice vector's.", "The remaining notes are on the crystal's structure and ground state.", "The gap in r²SCAN is typically 20 to 30% too narrow, by our tests."], "structure": {"cell": {"a": 9.638, "c": 8.128}, "sites": [["Ba", "3a", 0, 0, 0], ["Mg", "9d", 0.5488, 0, 0], ["C", "3b", 0, 0, 0.5], ["C", "9e", 0.4496, 0, 0.5], ["O", "9e", 0.5854, 0, 0.5], ["O", "9e", 0.8659, 0, 0.5], ["O", "18f", 0.0121, 0.2164, 0.2007]], "relaxed_in": "r²SCAN", "starting_structure": "a calculated one from the Alexandria database"}, "values": {"largest_r_pm_per_V": null, "largest_n3r_pm_per_V": null, "largest_n3r_over_the_permittivity_along_the_field_pm_per_V": null}, "ground_state": {"method": "r²SCAN", "program": "dft", "energy_above_hull_meV_per_atom": 36, "magnetic_order": "none"}, "notes_on_the_results": {"notes": ["This run failed a check, so its figures are only in these notes, as calculated, and aren't given as values. A polar vibration, at 24 cm⁻¹, is too near zero to tell whether the crystal would distort, since for such a vibration a real frequency under 25 cm⁻¹ can't be told from an imaginary one. That vibration's kinetic energy is 44% O and 44% Ba.", "The electrons' response keeps r²SCAN's own gap, which is about 5.5 eV on its k-mesh, though a mesh can miss the band edges. The cell is clamped, as above its acoustic resonances, so the part that a piezoelectric strain adds is left out.", "r in pm/V, with its electrons' and its ions' parts in brackets, and x along a and z along c: r₄₁ = +1.23 (0.00, +1.23), r₁₁ = −1.00 (−0.71, −0.29), and symmetry gives the rest.", "The largest coefficient for any polarisation of the light and direction of the field is 1.83 pm/V, for light polarised at θ = 56° from z and φ = −30° from x, and a field along [110]. The clamped permittivity along that field is 8.03.", "Of that coefficient, taken as positive, the electrons give +0.49 pm/V and the ions +1.34. The ions' largest parts come from the vibrations at 75 cm⁻¹ (+0.89 pm/V, with its kinetic energy 49% on Ba and 38% on O), 220 cm⁻¹ (+0.44 pm/V, with 72% on O and 23% on Mg) and 261 cm⁻¹ (−0.40 pm/V, with 51% on O and 46% on Mg).", "The electrons' refractive index n at low frequency is 1.688 for light polarised across c and 1.532 along it. A field E changes the refractive index n by −n³rE/2.", "The product n³r reaches 8.09 pm/V, for about the same light and field as r.", "The ratio of n³r to the clamped permittivity along the field reaches 1.01 pm/V, for about the same light and field as r."]}, "run_times": {"this_property": ["r²SCAN DFPT Raman tensors and χ⁽²⁾ with their ground state (20 atoms, 3×3×3 k-mesh, further k-points of its own for the field's response): 30 s on 16 vCPUs (Intel Xeon).", "r²SCAN DFPT Γ-point phonons, permittivity and Born charges with their ground state (20 atoms, 54 k-points, further k-points of its own for the field's response): 33 s on 16 vCPUs (AMD EPYC).", "Together these used 17 vCPU-minutes."]}}